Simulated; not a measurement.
{"formula": "Pt2In3", "space_group": "P-3m1", "property": "core-level shift in X-ray photoemission", "of": {"line": "In 3d", "reference": "indium, in space group 139"}, "method": {"name": "r²SCAN without spin–orbit coupling, with a core electron lifted to the Fermi level on one atom in a supercell of 40 atoms, and the valence electrons relaxed (ΔSCF). Our own script subtracts the reference crystal's result", "program": "VASP 6.6.1", "known_error": "In our tests on 43 lines of metals it missed the measured shifts by 0.3 eV on average, and Pd's and Pt's in intermetallics were about 0.6 too high."}, "notes": ["The sites of In are numbered as the structure lists them, and a value without a site is the mean over its atoms.", "A positive shift is a higher binding energy than the reference's. The initial-state part is from the level's depth in the ground state, and the screening part is positive where the hole is screened less well than in the reference. Satellites, vibrations and surfaces are left out.", "The level's depth is from the crystal's own cell, and the screening part from two runs of the supercell with the same settings, with the hole and without. There the hole's atom is a species of its own, and the others may have softer PAW files.", "The reference was calculated at its measured structure."], "structure": {"cell": {"a": 4.567, "c": 5.568}, "sites": [["Pt", "2d", "1/3", "2/3", 0.1622], ["In", "1a", 0, 0, 0], ["In", "2d", "1/3", "2/3", 0.6504]], "relaxed_in": "r²SCAN", "starting_structure": "a calculated one from the Materials Project"}, "values": {"binding_energy_from_the_fermi_level_eV": 444.11, "binding_energy_shift_eV": 0.21, "initial_state_part_eV": 0.01, "screening_part_eV": 0.2, "binding_energy_from_the_fermi_level_by_site_eV": {"In1": 444.15, "In2": 444.09}, "binding_energy_shift_by_site_eV": {"In1": 0.25, "In2": 0.19}, "initial_state_part_by_site_eV": {"In1": 0.05, "In2": -0.01}, "screening_part_by_site_eV": {"In1": 0.2, "In2": 0.2}, "counted_from": "the Fermi level", "reference_counted_from": "the Fermi level"}, "ground_state": {"method": "r²SCAN", "program": "our DFT code", "energy_above_hull_meV_per_atom": 14, "magnetic_order": "none"}, "run_times": {"this_property": ["VASP, r²SCAN ground state with its core levels, 2 runs: 42 s (1 atom, 20×20×20 k-mesh) and 61 s (5 atoms, 972 k-points) on 16 vCPUs (AMD EPYC).", "VASP, r²SCAN ΔSCF core-level binding energy from a ground state and a core-hole run, 3 runs: from 3.9 min (40 atoms, 36 k-points) to 4.8 min (27 atoms, 75 k-points) on 16 vCPUs (AMD EPYC), summing to 13 min.", "Together these used 3.8 vCPU-hours.", "Its runs, timed or not, include those on its reference."]}}